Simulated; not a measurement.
{"formula": "BaV10O15", "space_group": "Cmce", "property": "core-level shift in X-ray photoemission", "of": {"line": "O 1s", "reference": "IrO₂, in space group 136"}, "method": {"name": "r²SCAN without a U or spin–orbit coupling, with a core electron taken out of one atom in a supercell of 104 atoms, and the valence electrons relaxed (ΔSCF). Our own script subtracts the reference crystal's result", "program": "VASP 6.6.1, with our DFT code and pydefect 0.10.1 for a charged supercell's images", "known_error": "Our only tests on magnets were ten lines of Fe, Co, Ni, NiO, Co₃Sn₂S₂, CuBi₂O₄ and VN (to which r²SCAN gives moments), of which divalent Cu's lay 1.5 eV below the measured one, and the others from 0.7 below to 0.4 above, while in ionic oxides without moments most lines were about 1 eV too high."}, "notes": ["The spins were started in the crystal's antiferromagnetic order, but without its U. The reference, IrO₂, is calculated with no moments allowed, so any shift includes what the moments themselves do.", "The hole leaves the supercell charged. The screening part includes a correction of +0.22 eV for its periodic images, with the electrons' permittivity of 7.5 to 11.9 that our DFT code gives in PBEsol+U.", "Counted from the valence band's top, as the known error's measurements of such crystals are too, a shift tells as much of that top as of the atom's charge. Counted from the Fermi level, as most spectra are, the line would lie higher by up to that top's real distance from the conduction band. The top is r²SCAN's, whose error differs between kinds of state, so a small shift between two crystals with unlike tops may be the functional's.", "The sites of O are numbered as the structure lists them, and a value without a site is the mean over its atoms.", "A positive shift is a higher binding energy than the reference's. The initial-state part is from the level's depth in the ground state, and the screening part is positive where the hole is screened less well than in the reference. Satellites, vibrations and surfaces are left out.", "The level's depth is from the crystal's own cell, and the screening part from two runs of the supercell with the same settings, with the hole and without. There the hole's atom is a species of its own, and the others may have softer PAW files.", "The reference was calculated at its measured structure.", "The remaining notes are on the crystal's structure and ground state.", "In our tests on oxides, the gap in r²SCAN with a U missed measured ones by 0.5 eV on average, and was about as often too wide as too narrow.", "r²SCAN+U can choose the wrong magnetic order, or give one to a crystal that really has none."], "caution": "The crystal's structure or ground state is in some doubt; see the notes after the results.", "values": {"binding_energy_from_the_valence_band_top_eV": 530.33, "binding_energy_shift_eV": 0.33, "initial_state_part_eV": -0.57, "screening_part_eV": 0.89, "binding_energy_from_the_valence_band_top_by_site_eV": {"O1": 530.65, "O2": 530.21, "O3": 530.13, "O4": 529.94, "O5": 530.43, "O6": 530.49}, "binding_energy_shift_by_site_eV": {"O1": 0.65, "O2": 0.21, "O3": 0.13, "O4": -0.06, "O5": 0.43, "O6": 0.49}, "initial_state_part_by_site_eV": {"O1": -0.32, "O2": -0.72, "O3": -0.84, "O4": -0.87, "O5": -0.44, "O6": -0.39}, "screening_part_by_site_eV": {"O1": 0.97, "O2": 0.93, "O3": 0.97, "O4": 0.81, "O5": 0.87, "O6": 0.88}, "counted_from": "the valence band's top", "reference_counted_from": "the Fermi level"}, "structure": {"cell": {"a": 11.58, "b": 10.174, "c": 9.547}, "sites": [["Ba", "4a", 0, 0, 0], ["V", "8f", 0, 0.1773, 0.3687], ["V", "16g", 0.1248, 0.0861, 0.6416], ["V", "16g", 0.2442, 0.166, 0.1186], ["O", "4b", 0.5, 0, 0], ["O", "8d", 0.2601, 0, 0], ["O", "8e", 0.25, 0.3223, 0.25], ["O", "8f", 0, 0.1573, 0.7542], ["O", "16g", 0.123, 0.2381, 0.5032], ["O", "16g", 0.1258, 0.0866, 0.2578]], "relaxed_in": "r²SCAN+U (U = 1 eV on V)", "starting_structure": "a measured one from the Crystallography Open Database"}, "ground_state": {"method": "r²SCAN+U", "program": "our DFT code", "energy_above_hull_meV_per_atom": 0, "magnetic_order": "antiferromagnetic", "kind_of_order_is_decided_in_this_method": false}, "notes_on_the_results": {"notes": ["The remaining notes are on the crystal's structure and ground state.", "The magnetic order is undecided, since the lowest states are too close to rank with confidence.", "In its magnetic order, a distortion strains the crystal by up to 0.3% and shifts atoms by up to 0.01 Å, which is averaged out in the structure that is given."]}, "run_times": {"this_property": ["Our DFT code, PBEsol+U DFPT permittivity and Born charges with their ground state (52 atoms, 60 k-points, 96-point k-mesh for the field's response in a reduced basis, spin-polarised): 43 min on 32 vCPUs (Intel Xeon).", "pydefect, image-charge correction: 2 s on 4 vCPUs (AMD EPYC).", "Its runs, timed or not, include those on its reference."]}}